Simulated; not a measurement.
{"formula": "Fe6Zn2B", "space_group": "Fm-3m", "property": "relaxed structure and formation energy", "method": {"name": "r²SCAN", "program": "dft", "known_error": "On magnetic metals in our tests, it missed measured formation enthalpies by 0.08 eV per atom and volumes by 2% on average. Its competing phases and elements may have used any of our builds. Put on one zero, their energies agreed within 0.13 meV per atom in nine of ten, but about one magnetic run in fifty ended in another state."}, "notes": ["A learned potential took the relaxation's first steps, and DFT finished it. No distortion of lower symmetry was looked for, except any that an order of spins or orbitals brings, so the crystal may be unstable against one.", "The hull is built from a list of measured and predicted phases of these elements, in the same method. Most of those were relaxed by a learned potential and then loosely by DFT, which in a few left the potential's cell as it was.", "In our tests the cohesive energies of 22 transition metals missed by 0.4 eV per atom on average, and a compound carries its elements' errors in proportion.", "The states at the Fermi level are averaged over about 0.1 eV.", "Our list of phases has no other structure of this formula, so none was compared.", "r²SCAN puts the magnetic metals Cr, Fe and Co too low in energy beside many of their compounds, so one that has been made can seem unstable, most of all where that element is among its competing phases. In our tests, the formation energies of CoSb, Co₂P, Zr₂Co, HfCo₂, FeGe, FeSi and Cr₃Si lay about 0.1 to 0.2 eV per atom above measured ones, but those of Pt's alloys with Cr or Fe (CrPt₃, FePt, FePt₃ and Fe₃Pt) lay about as far below.", "r²SCAN can give a metal moments that are too large, or that the real one lacks, and can choose the wrong order."], "values": {"formation_energy_eV_per_atom": 0.038, "energy_above_hull_meV_per_atom": 129, "cohesive_energy_eV_per_atom": 4.09, "band_gap_eV": 0.0, "states_at_fermi_level_per_eV_per_atom": 0.35, "unenhanced_sommerfeld_coefficient_mJ_per_K2_per_mol_of_atoms": 0.83, "density_g_per_cm3": 7.57, "volume_Å3_per_atom": 11.62, "magnetic_order": "ferromagnetic", "kind_of_order_is_decided_in_this_method": true, "net_moment_μB_per_formula_unit": 14.57, "dimensions_of_bonding": 3, "is_polar": false, "nearest_neighbours_Å": {"Fe–B": 1.98, "Fe–Zn": 2.65}, "neighbours": {"Fe": "1 B at 1.98 Å, 8 Fe (4 at 2.49 and 4 at 2.80 Å) and 4 Zn at 2.65 Å", "Zn": "12 Fe at 2.65 Å [cuboctahedron]", "B": "6 Fe at 1.98 Å [BFe₆ octahedron]"}, "shortest_distances_of_other_pairs_Å": {"Zn–Zn": 3.74}, "lowest_mixture_of_other_formulas": [{"formula": "Fe", "share_of_atoms": 0.346}, {"formula": "Fe2B", "space_group": "I4/mcm", "share_of_atoms": 0.333, "formation_energy_eV_per_atom": -0.243, "structure_is_from": "the Materials Project"}, {"formula": "Fe4Zn9", "space_group": "I-43m", "share_of_atoms": 0.321, "formation_energy_eV_per_atom": -0.031, "structure_is_from": "the Materials Project"}], "energy_above_that_mixture_meV_per_atom": 129}, "structure": {"cell": {"a": 7.479}, "sites": [["Fe", "24e", 0.2646, 0, 0], ["Zn", "8c", 0.25, 0.25, 0.25], ["B", "4a", 0, 0, 0]], "relaxed_in": "r²SCAN", "before_relaxation": {"source": "a calculated one from the Alexandria database", "space_group": "Fm-3m", "cell": {"a": 7.468}, "sites": [["Fe", "24e", 0.265, 0, 0], ["Zn", "8c", 0.25, 0.25, 0.25], ["B", "4a", 0, 0, 0]]}}, "notes_on_the_results": {"notes": ["The formation energy is relative to ferromagnetic bcc Fe, hcp Zn and α-rhombohedral B."]}, "run_times": {"relaxation_and_ground_state": ["The learned potential PET-OMat, first guess at the structure, which DFT may not use (9 atoms): 6 s on 4 vCPUs (AMD EPYC).", "r²SCAN single point, 7 runs (9 atoms): from 5 s (432 k-points, light settings) to 16 s (432 k-points, spin-polarised, light settings) on 4 vCPUs (AMD EPYC), summing to 74 s.", "r²SCAN single point, 9 runs (18 atoms, spin-polarised): from 6 s (256 k-points, light settings) to 17 s (392 k-points) on 16 vCPUs, summing to 94 s.", "r²SCAN relaxation (9 atoms, 7×7×7 k-mesh, spin-polarised, 6 steps): 16 s on 4 vCPUs (AMD EPYC).", "r²SCAN relaxation, 4 runs (spin-polarised): from 8 s (9 atoms, 7×7×7 k-mesh, 2 steps) to 22 s (18 atoms, 245 k-points, 6 steps) on 16 vCPUs, summing to 66 s.", "r²SCAN single point with band energies (9 atoms, 1,024 k-points, bands at 83 k-points, spin-polarised): 9 s on 16 vCPUs (AMD EPYC).", "Together these used 51 vCPU-minutes."]}}